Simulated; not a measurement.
{"material": "amorphous Ga₂O₃", "defect": "interstitial Cu", "method": "These results are calculated by density functional theory, in the hybrid HSE06 unless a key names another functional. The film is modelled by 6 periodic cells, with no surface, which were chosen from 8 for a low energy and a wide gap. First the learned potential PET-MAD-S 1.6 quenched them from the melt at about 50 K/ps, with springs to keep hot anions from pairing. r²SCAN then aged each by keeping whichever of over 100 local disturbances lowered it, and r²SCAN+rVV10 relaxed it to zero stress. Plain r²SCAN then relaxed its atoms once more. Each site is a random hollow of a cell. The film only relaxes about the defect, and isn't melted or annealed with it, so an impurity that was there during growth may be bonded otherwise. The search can move the defect by a bond or more, and to another place at each charge. Our plane-wave PAW DFT code relaxed each charge at fixed volume and spin, first in r²SCAN (500 eV) from distorted starts and from the neighbouring charges' structures, and then in HSE06 (450 eV) from the best of those, at the k-point (¼, ¼, ¼), with Γ too for the band edges. Spin–orbit coupling and zero-point motion are left out. Charged cells have Kumagai and Oba's correction, and vertical levels that of Gake et al., both in our own code, with the film's dielectric constants from perturbation theory in r²SCAN, at Γ in one to three of its cells.", "known_error": "In our tests, mostly on vacancies, H and main-group guests in oxides and nitrides, a site's thermodynamic level in HSE06 moved by 0.05 eV in VASP at the same structures (root mean square), by 0.2 in a cell four times as large, and by 0.2 with 60% more starts, which moved a mean of six sites by 0.1. Most hardly moved, and a few by 1 eV or more. Those starts moved HSE06's vertical levels by 0.4 eV, and formation energies in both HSE06 and r²SCAN by 0.2, apart from two sites in Si₃N₄. Where we compared them, HSE06's gaps of such cells lay from about 1.5 eV under measured ones (SiO₂ and AlN) to about 1 over (Nb₂O₅), so whether a level near an edge is in a real film's gap isn't settled.", "check_against_measurements": "In HSE06, eleven vertical levels in amorphous oxides were 0.9 eV from measured absorption, photoemission and detrapping energies (root mean square), which misses our bar of 0.6, though an absorption also has the attraction that these leave out. The error in a change was 1.2 eV, against 2.1 for predicting none. HSE06's thermodynamic levels in two silicate glasses failed against redox potentials in melts: under 80% of pairs were in order, and changes were worse than predicting none. A melt compensates each charge and these cells don't, and the errors follow the defect's charge, by about 1 eV for each unit.", "definitions": "A level is the Fermi level at which two relaxed charges are equal in energy, whatever barrier lies between them. A vertical level keeps the atoms of its first charge, and has no attraction between electron and hole. Each method's edges are its own highest filled and lowest empty levels of the same cell with nothing added. They can be tail states, and they and the film's own traps can lie on the miscoordinated atoms that a fast quench leaves. U is the level at which a charge gains an electron less that at which it loses one. It is given only at sites where every carrier is on or beside the defect, and the spin on the Cu changes in both steps with no bond between anions made or broken, so its mean needn't be the difference of the mean levels. A carrier counts as spread if under about half of it lies in a sphere of 15 atoms' volume. So small a cell can't hold a shallow, hydrogen-like state. A state with no unpaired electron is spin-restricted. Each method has its own state of each charge, which is the lowest that it found, except that one with a spread carrier has to be 0.7 eV lower to count, and one with a carrier trapped elsewhere 0.5 eV. Charges that weren't tried can be lower, as the film itself can trap further carriers. A bond is any contact within 0.45 Å of the covalent radii's sum that no third atom bridges at over 80°. Formation energies have the Fermi level at the method's own valence edge, and exchange atoms with fcc Cu. They leave out what the glass itself gained, where undoing the defect shows a gain. If the Cu held all the change, its formal valence would be the charge. An atom's spin or share is that in its Voronoi cell.", "charges_tried": ["+3", "+2", "+1", "0", "−1"], "site": "6 of 6", "place_angstrom": [0.58, 4.34, 4.25], "the_host_cells_atoms_by_number_of_bonds_in_r2scan": {"Ga": {"4": 22, "5": 18, "6": 2}, "O": {"2": 3, "3": 56, "4": 4}}, "structure_before_relaxing_made_from_the_r2scan_host": {"lattice_angstrom": [[10.767, -0.296, 0.068], [-0.297, 10.896, -0.041], [0.068, -0.041, 10.843]], "positions_angstrom": {"Ga1": [1.14, 9.29, 4.59], "Ga2": [8.13, 7.17, 9.25], "Ga3": [4.79, 4.86, 0.23], "Ga4": [2.76, 0.01, 2.78], "Ga5": [1.93, 0.48, 8.75], "Ga6": [10.46, 2.01, 8.88], "Ga7": [9.62, 10.47, 2.36], "Ga8": [2.63, 6.65, 9.75], "Ga9": [4.43, 1.13, 6.6], "Ga10": [5.37, 4.27, 3.19], "Ga11": [-0.05, 8.77, 7.74], "Ga12": [5.37, 4.88, 6.39], "Ga13": [1.69, 6.55, 6.71], "Ga14": [8.33, 4.07, 7.97], "Ga15": [5.57, 1.28, 2.25], "Ga16": [6.08, 7.31, 3.98], "Ga17": [6.95, 11.04, 4.67], "Ga18": [4.02, 10.32, 0.0], "Ga19": [9.45, 6.31, 5.85], "Ga20": [8.25, 4.19, 0.0], "Ga21": [6.28, 8.05, 6.69], "Ga22": [5.65, 3.15, 8.64], "Ga23": [2.65, 7.14, 3.75], "Ga24": [8.39, 2.48, 2.87], "Ga25": [3.41, 2.12, 11.18], "Ga26": [9.33, 2.96, 5.45], "Ga27": [10.01, 5.32, 2.82], "Ga28": [4.48, 9.49, 4.92], "Ga29": [5.53, 7.92, 10.11], "Ga30": [7.33, 6.42, 1.52], "Ga31": [8.85, 9.33, 5.57], "Ga32": [0.51, 1.8, 3.92], "Ga33": [7.67, 0.89, 7.79], "Ga34": [1.18, 8.7, 1.13], "Ga35": [2.63, 3.78, 7.97], "Ga36": [0.85, 4.3, 10.81], "Ga37": [6.8, 9.46, 1.71], "Ga38": [7.45, 1.35, 10.71], "Ga39": [3.2, 9.1, 7.88], "Ga40": [9.34, 10.01, 10.29], "Ga41": [2.76, 3.79, 5.13], "Ga42": [2.18, 4.18, 2.38], "O43": [0.66, 10.89, 3.37], "O44": [6.39, 8.95, 4.95], "O45": [4.17, 9.08, 9.45], "O46": [4.62, 4.16, 4.86], "O47": [1.85, 3.05, 0.83], "O48": [8.11, 0.2, 9.44], "O49": [8.92, 5.49, 1.32], "O50": [6.5, -0.11, 2.95], "O51": [2.04, 2.83, 3.69], "O52": [9.03, 2.27, 7.66], "O53": [2.38, 5.37, 3.85], "O54": [0.07, 2.28, 5.57], "O55": [6.5, 7.65, 8.47], "O56": [3.31, 2.58, 6.48], "O57": [-0.04, 7.01, 7.15], "O58": [5.67, 0.92, 0.41], "O59": [4.03, 4.42, 1.88], "O60": [1.33, 8.23, 2.96], "O61": [5.92, 6.48, 5.75], "O62": [3.74, 1.43, 2.11], "O63": [6.7, 3.9, 7.17], "O64": [8.67, 10.06, 3.92], "O65": [8.17, 10.5, 0.97], "O66": [7.73, 10.59, 6.42], "O67": [5.39, 0.42, 5.21], "O68": [0.04, 0.58, 9.38], "O69": [8.01, 1.86, 4.66], "O70": [8.22, 2.55, 1.02], "O71": [10.43, 9.47, 0.98], "O72": [10.1, 3.4, 10.07], "O73": [6.35, 2.79, 2.83], "O74": [1.39, 9.46, 8.58], "O75": [2.65, 9.86, 1.26], "O76": [4.5, 3.23, 10.19], "O77": [6.45, 5.7, 3.11], "O78": [9.35, 8.56, 9.07], "O79": [8.32, 7.74, 6.36], "O80": [4.35, 6.46, 10.46], "O81": [1.32, 7.36, -0.02], "O82": [1.92, 4.76, 6.51], "O83": [9.19, 4.58, 6.39], "O84": [7.26, 7.95, 2.61], "O85": [0.71, 5.12, 1.68], "O86": [3.22, 0.03, 7.41], "O87": [4.56, 8.86, 6.66], "O88": [2.82, 10.2, 4.4], "O89": [4.4, 4.49, 7.96], "O90": [2.01, 4.9, 9.48], "O91": [1.53, 2.37, 8.52], "O92": [10.02, 1.42, 2.63], "O93": [5.3, 9.14, 0.75], "O94": [4.32, 7.93, 3.7], "O95": [5.84, 1.42, 7.87], "O96": [7.25, 7.6, 0.01], "O97": [9.37, 3.82, 3.69], "O98": [3.19, 0.66, 10.14], "O99": [7.31, 2.98, 9.57], "O100": [10.65, 9.31, 6.05], "O101": [2.78, 7.21, 8.01], "O102": [6.56, 5.01, 0.49], "O103": [8.53, 5.39, 9.23], "O104": [2.04, 7.79, 5.41], "O105": [9.96, 6.56, 4.15], "Cu106": [0.58, 4.34, 4.25]}}, "gap_in_hse06_ev": 3.7, "gap_in_r2scan_ev": 2.48, "levels": [{"charges": "+3/+2", "above_valence_edge_in_hse06_ev": -0.08, "below_conduction_edge_in_hse06_ev": 3.78, "above_valence_edge_in_r2scan_ev": -0.31, "notes_on_hse06": ["Here it lies below the valence edge, so charge +3 is at best metastable."]}, {"charges": "+2/+1", "above_valence_edge_in_hse06_ev": 1.73, "below_conduction_edge_in_hse06_ev": 1.97, "above_valence_edge_in_r2scan_ev": 0.9}, {"charges": "+1/0", "above_valence_edge_in_hse06_ev": null, "below_conduction_edge_in_hse06_ev": null, "notes_on_hse06": ["Here there is no value, as a carrier is spread over the cell at charge 0."]}, {"charges": "0/−1", "above_valence_edge_in_hse06_ev": null, "below_conduction_edge_in_hse06_ev": null, "notes_on_hse06": ["Here there is no value, as a carrier is spread over the cell at charge 0 and −1."]}], "vertical_levels": [{"from_charge": "+3", "to_charge": "+2", "above_valence_edge_in_hse06_ev": 1.35, "below_conduction_edge_in_hse06_ev": 2.35}, {"from_charge": "+2", "to_charge": "+1", "above_valence_edge_in_hse06_ev": 3.42, "below_conduction_edge_in_hse06_ev": 0.28}, {"from_charge": "+1", "to_charge": "+2", "above_valence_edge_in_hse06_ev": 0.29, "below_conduction_edge_in_hse06_ev": 3.41}], "u_by_charge_in_hse06_ev": {"+2": 1.81}, "states_in_hse06": [{"charge": "+3", "unpaired_electrons": 0, "carriers": "on or beside the defect", "formation_energy_in_r2scan_ev": -0.82, "correction_included_in_hse06_ev": 1.86, "bonds_of_the_added_Cu": "O at 1.80, O at 1.80, O at 1.88, O at 2.03 Å", "other_minima": [{"uncorrected_energy_over_this_in_hse06_ev": -0.28, "unpaired_electrons": 2, "carriers": "some trapped elsewhere in the film"}, {"uncorrected_energy_over_this_in_hse06_ev": 0.1, "unpaired_electrons": 0}], "unpaired_electrons_tried_in_either_method": [0, 2], "starts": {"HSE06": 3, "r²SCAN": 21}, "largest_force_ev_per_angstrom": 0.048, "relaxed_positions_of_atoms_that_moved_over_0.15_angstrom": {"Ga1": [1.6, 9.84, 5.56], "Ga11": [-0.01, 8.73, 7.98], "Ga23": [2.4, 7.22, 3.74], "Ga26": [9.06, 2.91, 5.64], "Ga27": [10.57, 6.15, 2.21], "Ga31": [9.0, 9.43, 5.67], "Ga32": [0.59, 1.94, 3.68], "Ga34": [1.17, 8.73, 0.81], "Ga36": [0.89, 4.09, 10.7], "O43": [0.66, 11.04, 3.38], "O46": [4.52, 4.31, 4.83], "O49": [9.06, 5.75, 1.27], "O51": [2.22, 2.82, 3.58], "O52": [9.0, 2.21, 7.51], "O53": [1.92, 5.35, 3.91], "O54": [0.14, 3.06, 5.06], "O60": [1.12, 7.74, 2.45], "O62": [3.75, 1.31, 2.02], "O74": [1.49, 9.44, 8.72], "O79": [8.4, 7.78, 6.23], "O81": [1.15, 7.33, -0.29], "O85": [0.76, 4.99, 1.52], "O86": [2.94, -0.16, 7.02], "O88": [2.85, 10.11, 4.25], "O91": [1.45, 2.29, 8.37], "O94": [4.18, 7.77, 3.76], "O97": [9.07, 3.97, 3.94], "O98": [3.3, 0.69, 9.95], "O100": [10.7, 9.57, 6.43], "O104": [1.88, 7.92, 5.41], "O105": [10.23, 6.15, 4.17], "Cu106": [0.0, 4.74, 4.23]}}, {"charge": "+2", "unpaired_electrons": 1, "carriers": "on or beside the defect", "lowest_of_the_charges_tried_at_fermi_levels": "below 1.73 eV", "formation_energy_in_r2scan_ev": -1.13, "correction_included_in_hse06_ev": 1.05, "bonds_of_the_added_Cu": "O at 1.95, O at 1.98, O at 2.06, O at 2.10, O at 2.36 Å", "atoms_with_most_spin": [{"atom": "Cu106", "spin": 0.71}], "other_minima": [{"uncorrected_energy_over_this_in_hse06_ev": 0.2, "unpaired_electrons": 1}], "unpaired_electrons_tried_in_either_method": [1], "starts": {"HSE06": 2, "r²SCAN": 13}, "largest_force_ev_per_angstrom": 0.05, "relaxed_positions_of_atoms_that_moved_over_0.15_angstrom": {"Ga26": [9.07, 2.69, 5.78], "Ga33": [7.56, 0.77, 7.85], "Ga35": [2.54, 3.74, 7.84], "Ga41": [2.92, 3.77, 5.0], "O54": [0.08, 2.62, 5.44], "O82": [1.8, 4.77, 6.31], "O89": [4.32, 4.41, 7.83], "O90": [1.96, 4.9, 9.34], "O105": [10.46, 6.02, 4.42], "Cu106": [0.24, 4.49, 4.93]}}, {"charge": "+1", "unpaired_electrons": 0, "carriers": "on or beside the defect", "lowest_of_the_charges_tried_at_fermi_levels": "above 1.73 eV", "formation_energy_in_r2scan_ev": -0.23, "correction_included_in_hse06_ev": 0.36, "bonds_of_the_added_Cu": "O at 2.09, O at 2.10, O at 2.19, O at 2.19 Å", "unpaired_electrons_tried_in_either_method": [0, 2], "starts": {"HSE06": 1, "r²SCAN": 11}, "largest_force_ev_per_angstrom": 0.031, "relaxed_positions_of_atoms_that_moved_over_0.15_angstrom": {"Ga26": [9.08, 3.04, 5.4], "Ga41": [2.9, 3.71, 5.12], "O54": [0.07, 2.83, 5.33], "O97": [9.01, 3.9, 3.64], "O105": [10.28, 6.21, 4.29], "Cu106": [0.56, 4.81, 4.87]}}, {"charge": "0", "unpaired_electrons": 1, "carriers": "some spread over the cell", "bonds_of_the_added_Cu": "O at 2.10, O at 2.11, O at 2.19, O at 2.19 Å", "atoms_with_most_spin": [{"atom": "Ga1", "spin": 0.03, "from_the_added_atom_angstrom": 4.6, "bonds": "O at 1.90, O at 1.90, O at 1.93, O at 1.96, O at 2.11 Å"}], "unpaired_electrons_tried_in_either_method": [1], "starts": {"HSE06": 2, "r²SCAN": 11}, "largest_force_ev_per_angstrom": 0.012, "relaxed_positions_of_atoms_that_moved_over_0.15_angstrom": {"Ga26": [9.09, 3.03, 5.42], "Ga41": [2.9, 3.71, 5.12], "O54": [0.07, 2.82, 5.35], "O97": [9.01, 3.9, 3.65], "O105": [10.27, 6.22, 4.3], "Cu106": [0.56, 4.82, 4.88]}}, {"charge": "−1", "unpaired_electrons": 0, "carriers": "some spread over the cell", "bonds_of_the_added_Cu": "O at 2.11, O at 2.13, O at 2.18, O at 2.19 Å", "unpaired_electrons_tried_in_either_method": [0], "starts": {"HSE06": 2, "r²SCAN": 12}, "largest_force_ev_per_angstrom": 0.029, "relaxed_positions_of_atoms_that_moved_over_0.15_angstrom": {"Ga26": [9.09, 3.03, 5.43], "Ga41": [2.91, 3.71, 5.13], "O54": [0.07, 2.81, 5.35], "O97": [9.01, 3.9, 3.67], "O105": [10.26, 6.23, 4.31], "Cu106": [0.56, 4.83, 4.89]}}]}